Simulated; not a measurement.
{"formula": "Na2NiSe2", "space_group": "Cmc2_1", "property": "relaxed structure and formation energy", "method": {"name": "r²SCAN", "program": "dft", "known_error": "On compounds other than oxides and halides in our tests, it missed measured formation enthalpies by 0.06 eV per atom and volumes by 1.6% on average. Its competing phases and elements may have used any of our builds. Put on one zero, their energies agreed within 0.13 meV per atom in nine of ten, but about one magnetic run in fifty ended in another state."}, "notes": ["A learned potential took the relaxation's first steps, and DFT finished it. No distortion of lower symmetry was looked for, except any that an order of spins or orbitals brings, so the crystal may be unstable against one.", "The hull is built from a list of measured and predicted phases of these elements, in the same method. Most of those were relaxed by a learned potential and then loosely by DFT, which in a few left the potential's cell as it was.", "In our tests the cohesive energies of 22 transition metals missed by 0.4 eV per atom on average, and a compound carries its elements' errors in proportion.", "A label such as Na1 counts that element's sites, in the structure's order.", "The formation energy is relative to bcc Na, ferromagnetic fcc Ni and trigonal Se.", "Our list of phases has no other structure of this formula, so none was compared."], "caution": "Some of these results are doubtful; see the notes after them.", "structure": {"cell": {"a": 3.518, "b": 10.75, "c": 11.211}, "sites": [["Na", "4a", 0, 0.0661, 0], ["Na", "4a", 0, 0.3246, 0.2161], ["Ni", "4a", 0, 0.3672, 0.8747], ["Se", "4a", 0, 0.0499, 0.2613], ["Se", "4a", 0, 0.2151, 0.4887]], "relaxed_in": "r²SCAN", "before_relaxation": {"source": "a calculated one, made by putting other elements into a structure from the Materials Project or the Crystallography Open Database and relaxing it with the learned potential PET-OMat", "space_group": "Cmc2_1", "cell": {"a": 3.55, "b": 10.826, "c": 11.364}, "sites": [["Na", "4a", 0, 0.0662, 0], ["Na", "4a", 0, 0.3243, 0.218], ["Ni", "4a", 0, 0.3671, 0.8754], ["Se", "4a", 0, 0.0517, 0.2621], ["Se", "4a", 0, 0.2139, 0.4884]]}}, "values": {"formation_energy_eV_per_atom": -0.88, "energy_above_hull_meV_per_atom": 19, "cohesive_energy_eV_per_atom": 3.25, "band_gap_eV": 0.7, "gap_is_direct": false, "least_direct_gap_eV": 1.04, "density_g_per_cm3": 4.11, "volume_Å3_per_atom": 21.2, "magnetic_order": "none", "dimensions_of_bonding": 3, "is_polar": true, "nearest_neighbours_Å": {"Ni–Se": 2.35, "Na–Se": 2.93}, "neighbours": {"Na1": "5 Se at 2.93 to 3.03 Å", "Na2": "6 Se at 3.00 to 3.28 Å and 2 Ni at 3.24 Å [distorted NaSe₆ trigonal prism]", "Ni": "4 Se at 2.35 Å [NiSe₄ square, angles 83 to 97°]", "Se1": "2 Ni at 2.35 Å (97° apart) and 5 Na at 2.93 to 3.04 Å", "Se2": "2 Ni at 2.35 Å (97° apart) and 6 Na at 2.94 to 3.28 Å"}, "shortest_distances_of_other_pairs_Å": {"Na–Ni": 3.11, "Na–Na": 3.52, "Ni–Ni": 3.52}, "lowest_mixture_of_other_formulas": [{"formula": "Na2Se", "space_group": "Fm-3m", "share_of_atoms": 0.6, "formation_energy_eV_per_atom": -1.266, "structure_is_from": "the Materials Project"}, {"formula": "NiSe", "space_group": "P6_3/mmc", "share_of_atoms": 0.4, "formation_energy_eV_per_atom": -0.348, "structure_is_from": "the Materials Project"}], "energy_above_that_mixture_meV_per_atom": 19}, "notes_on_the_results": {"notes": ["With a gap as narrow as this crystal's, r²SCAN can put the wrong valley lowest, as it does in Ge.", "Through its 5 Se, Na1 shares a face with 1 Na, edges with 5 Na and 3 Ni, and corners with 10 Na (Na–Se–Na 74 to 158°) and 4 Ni. Through its 6 Se, Na2 shares a face with 1 Na, edges with 7 Na and 4 Ni, and corners with 10 Na (Na–Se–Na 114 to 144°) and 4 Ni. Through its 4 Se, Ni shares edges with 7 Na and 2 Ni, and corners with 8 Na.", "The relaxed crystal is itself among the listed phases, one built by analogy with a form of Na₂PdSe₂.", "No lower state came from starting with parallel spins.", "The band gap is indirect, from the zone-boundary point k = (0, 1, 0) to a point near k = (0.25, 0.25, 0). The least direct gap lies at a point near k = (0.22, 0.25, 0). Here k is in the reciprocal axes of the conventional cell.", "At its size, the gap in r²SCAN is typically 20 to 40% too narrow, by our tests, and can be under half the real one."]}, "run_times": {"relaxation_and_ground_state": ["The learned potential PET-OMat, first guess at the structure, which DFT may not use (10 atoms): 8 s on 4 vCPUs (AMD EPYC).", "r²SCAN single point, 4 runs (10 atoms): from 9 s (80 k-points, spin-polarised, light settings) to 22 s (192 k-points) on 4 vCPUs, summing to 57 s.", "r²SCAN relaxation (10 atoms, 96 k-points, 5 steps): 14 s on 4 vCPUs (AMD EPYC 9R45).", "r²SCAN single point with band energies, 2 runs (10 atoms, 96 k-points): 15 s (bands at 15 k-points) and 48 s (bands at 130 k-points) on 4 vCPUs (Intel Xeon).", "Together these used 9.5 vCPU-minutes."]}}